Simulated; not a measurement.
{"material": "ZnO with Na on 4.17% of the cation sites and In on 4.17% of the cation sites, stress-free", "series": ["ZnO with 2 Na on cation sites and 2 X on cation sites, in a cell of 48 formula units, stress-free: the element X changes", "ZnO with n Na on cation sites and n In on cation sites, in a cell of 48 formula units, stress-free: the number n changes"], "method": "Plane-wave PAW DFT in our DFT code, with static nuclei, in a neutral periodic cell of 48 formula units, Zn44Na2In2O48. Structures were searched with the learned potential PET-MAD, which also proposed the steps, and relaxed on r²SCAN+rVV10's forces at the k-point (¼, ¼, ¼). Values in r²SCAN, PBEsol and LDA are each relaxed again in that functional, on its own lattice, and HSE06's are single points on the r²SCAN+rVV10 structures. Energies, gaps and charges are taken on four k-points that include Γ, after a search for lower electronic states, which also tries spin in the main method, and in the others if the gap is narrow. A gap is between the last filled and the first empty level there, a defect's included. The smooth cutoff is centred at 570 eV, or 510 eV in HSE06. The cell's size and c/a are free, and it keeps its hexagonal or cubic shape. The cations are in one fixed quasi-random arrangement. Coordinations are Hoppe's effective ones, with their weighted bond lengths. The layered structure is the wurtzite's own cell, relaxed with each column's mean buckling held at zero, so it needn't be a minimum. Rock salt and zinc blende have a quasi-random arrangement of their own. Two cells' levels are lined up by the mean electrostatic potential at their O atoms. There is no vibrational, surface or interface energy.", "known_errors": ["The checks against measurements give mean differences, for r²SCAN+rVV10 unless another method is named. Our marks were set beforehand. A value's is in brackets, and changes between compositions or stresses have to be within 50% of their size, with 80% going the right way.", "The lattice constant a, against AlScN and GaScN films: 0.8% off on 13 values (mark 1%); the changes are 31% off; 9 of 9 go the right way. This met our marks.", "The ratio c/a, against AlScN, AlBN, GaScN and ZnMgO films: 0.9% off on 20 values (mark 1.5%); the changes are 33% off; 12 of 12 go the right way. This met our marks.", "The HSE06 gap, against AlScN, AlBN, AlYN and ZnMgO films: 12% off on 13 values (mark 10%); the changes are 39% off; 7 of 8 go the right way. This missed our marks.", "The dopant's share past which rock salt is lower than wurtzite, against where it first appears in films: 33% off on 4 values (mark 25%). This missed our marks. It's 49% against 35 to 40% in AlScN, 37% against 58% in ZnMgO, and 19% against 30% in AlCrN.", "Other dopants weren't checked, nor the effects of vacancies or strain.", "VASP's r²SCAN+rVV10 differs by 1% on 7 energies (of 339 meV per formula unit on average).", "In undoped crystals, on 33 energies (of 350 meV per formula unit on average), the differences from the RPA are 3% for r²SCAN+rVV10, 5% for r²SCAN, 9% for PBEsol, 6% for LDA and 4% for HSE06.", "A doped cell's stress-free phases are searched twice, the second time harder. So a lower form may remain.", "Another quasi-random arrangement of the dopants changed 36 energies between phases by 5% on average, and 27 meV per formula unit at most."], "energy_over_the_wurtzite_phase_meV_per_formula_unit": {"layered hexagonal (held flat)": {"r²SCAN+rVV10": 84.5, "r²SCAN": 96.0, "PBEsol": 100.4, "LDA": 100.4, "HSE06": 109.3, "methods_agree_on_the_sign": "yes"}, "rock salt": {"r²SCAN+rVV10": 104.5, "r²SCAN": 158.6, "PBEsol": 178.0, "LDA": 165.6, "HSE06": 218.0, "methods_agree_on_the_sign": "yes"}, "zinc blende": {"r²SCAN+rVV10": 30.2, "r²SCAN": 30.4, "PBEsol": 25.5, "LDA": 25.6, "HSE06": 35.4, "methods_agree_on_the_sign": "yes"}}, "lowest_of_these": {"r²SCAN+rVV10": "wurtzite", "r²SCAN": "wurtzite", "PBEsol": "wurtzite", "LDA": "wurtzite", "HSE06": "wurtzite"}, "changes": {"from": "ZnO, stress-free", "the layered hexagonal (held flat) phase's energy over the wurtzite phase's, in meV per formula unit": {"r²SCAN+rVV10": -23.1, "r²SCAN": -22.8, "PBEsol": -21.3, "LDA": -24.0, "HSE06": -21.9, "methods_agree_on_the_sign": "yes"}, "the rock salt phase's energy over the wurtzite phase's, in meV per formula unit": {"r²SCAN+rVV10": -47.2, "r²SCAN": -47.3, "PBEsol": -46.2, "LDA": -51.1, "HSE06": -45.4, "methods_agree_on_the_sign": "yes"}, "the zinc blende phase's energy over the wurtzite phase's, in meV per formula unit": {"r²SCAN+rVV10": 12.8, "r²SCAN": 12.4, "PBEsol": 11.5, "LDA": 12.4, "HSE06": 12.5, "methods_agree_on_the_sign": "yes"}, "the wurtzite phase's gap, in eV": {"r²SCAN+rVV10": -0.12, "r²SCAN": -0.13, "PBEsol": -0.1, "LDA": -0.12, "HSE06": -0.18, "methods_agree_on_the_sign": "yes"}, "the wurtzite phase's last filled and first empty levels, in eV": {"HSE06": [0.02, -0.16]}}, "phases": {"wurtzite": {"search": "PET-MAD relaxed 51 starts, of which 51 kept this phase, and r²SCAN+rVV10 refined 2.", "r²SCAN+rVV10": {"a_A": 3.254, "c_A": 5.216, "c_over_a": 1.603, "mean_u": 0.3815, "least_and_most_buckling_of_a_column_A": [0.49, 0.66], "volume_per_cation_site_A3": 23.91, "by_element": {"Zn": {"coordination": 4.0, "bond_A": 1.968, "bader_charge_e": 1.29}, "Na": {"coordination": 4.0, "bond_A": 2.196, "bader_charge_e": 0.85}, "In": {"coordination": 4.0, "bond_A": 2.06, "bader_charge_e": 1.84}, "O": {"coordination": 3.9, "bond_A": 1.975, "bader_charge_e": -1.29}}}, "r²SCAN": {"a_A": 3.264, "c_A": 5.232}, "PBEsol": {"a_A": 3.258, "c_A": 5.235}, "LDA": {"a_A": 3.216, "c_A": 5.173}, "gap_eV": {"r²SCAN+rVV10": 1.09, "r²SCAN": 1.13, "PBEsol": 0.62, "LDA": 0.69, "HSE06": 2.39}}, "layered hexagonal (held flat)": {"r²SCAN+rVV10": {"a_A": 3.441, "c_A": 4.454, "c_over_a": 1.294, "mean_u": 0.5, "least_and_most_buckling_of_a_column_A": [0.0, 0.0], "volume_per_cation_site_A3": 22.84, "by_element": {"Zn": {"coordination": 4.4, "bond_A": 2.026, "bader_charge_e": 1.31}, "Na": {"coordination": 4.8, "bond_A": 2.22, "bader_charge_e": 0.85}, "In": {"coordination": 4.9, "bond_A": 2.107, "bader_charge_e": 1.88}, "O": {"coordination": 4.4, "bond_A": 2.035, "bader_charge_e": -1.31}}}, "r²SCAN": {"a_A": 3.448, "c_A": 4.48}, "PBEsol": {"a_A": 3.441, "c_A": 4.492}, "LDA": {"a_A": 3.402, "c_A": 4.424}, "gap_eV": {"r²SCAN+rVV10": 1.22, "r²SCAN": 1.27, "PBEsol": 0.75, "LDA": 0.85, "HSE06": 2.47}, "last_filled_and_first_empty_levels'_shifts_from_the_wurtzite_phase_eV": {"HSE06": [-0.02, 0.06]}}, "rock salt": {"search": "PET-MAD relaxed 51 starts, of which 51 kept this phase, and r²SCAN+rVV10 refined 2.", "r²SCAN+rVV10": {"a_A": 4.28, "volume_per_cation_site_A3": 19.61, "by_element": {"Zn": {"coordination": 5.9, "bond_A": 2.129, "bader_charge_e": 1.33}, "In": {"coordination": 6.0, "bond_A": 2.16, "bader_charge_e": 1.92}, "Na": {"coordination": 6.0, "bond_A": 2.269, "bader_charge_e": 0.85}, "O": {"coordination": 5.9, "bond_A": 2.135, "bader_charge_e": -1.34}}}, "r²SCAN": {"a_A": 4.294}, "PBEsol": {"a_A": 4.292}, "LDA": {"a_A": 4.239}, "gap_eV": {"r²SCAN+rVV10": 1.46, "r²SCAN": 1.45, "PBEsol": 0.78, "LDA": 1.01, "HSE06": 2.66}, "last_filled_and_first_empty_levels'_shifts_from_the_wurtzite_phase_eV": {"HSE06": [0.01, 0.28]}}, "zinc blende": {"search": "PET-MAD relaxed 51 starts, of which 51 kept this phase, and r²SCAN+rVV10 refined 2.", "r²SCAN+rVV10": {"a_A": 4.574, "volume_per_cation_site_A3": 23.92, "by_element": {"Zn": {"coordination": 4.0, "bond_A": 1.967, "bader_charge_e": 1.28}, "In": {"coordination": 4.0, "bond_A": 2.059, "bader_charge_e": 1.81}, "Na": {"coordination": 4.0, "bond_A": 2.185, "bader_charge_e": 0.85}, "O": {"coordination": 3.9, "bond_A": 1.974, "bader_charge_e": -1.28}}}, "r²SCAN": {"a_A": 4.588}, "PBEsol": {"a_A": 4.583}, "LDA": {"a_A": 4.525}, "gap_eV": {"r²SCAN+rVV10": 0.68, "r²SCAN": 0.72, "PBEsol": 0.26, "LDA": 0.33, "HSE06": 1.84}, "last_filled_and_first_empty_levels'_shifts_from_the_wurtzite_phase_eV": {"HSE06": [0.37, -0.18]}}}, "r²SCAN+rVV10_structure_of_the_wurtzite_phase": {"cell_A": [[9.761, 0.0, 0.0], [0.0, 11.271, 0.0], [0.0, 0.0, 10.431]], "fractional_positions": {"Zn": "0.0003 0.0022 0.9986; 0.1666 0.2495 0.9968; 0.0011 0.1666 0.2501; 0.1611 0.4139 0.2447; 0.0006 0.9993 0.4997; 0.1635 0.2467 0.5015; 0.0006 0.1667 0.7487; 0.1641 0.4154 0.7550; 0.9986 0.5003 0.0000; 0.1645 0.7508 0.9982; 0.0051 0.6665 0.2535; 0.1656 0.9186 0.2483; 0.9923 0.4995 0.5050; 0.1614 0.7546 0.5022; 0.0001 0.6646 0.7498; 0.1651 0.9174 0.7512; 0.3320 0.0008 0.9948; 0.5005 0.2469 0.9995; 0.3309 0.1677 0.2476; 0.5012 0.4089 0.2395; 0.5032 0.2441 0.4984; 0.3344 0.1643 0.7483; 0.3318 0.5005 0.0076; 0.4972 0.7515 0.9919; 0.3275 0.6717 0.2475; 0.4978 0.9239 0.2483; 0.5013 0.7565 0.5089; 0.3298 0.6699 0.7530; 0.4997 0.9196 0.7509; 0.6677 0.0006 0.9983; 0.8331 0.2479 0.9985; 0.6691 0.1635 0.2492; 0.8380 0.4107 0.2509; 0.6682 0.9984 0.5002; 0.8329 0.2471 0.5016; 0.6656 0.1642 0.7475; 0.8338 0.4143 0.7517; 0.6682 0.4973 0.9962; 0.8374 0.7532 0.9947; 0.8372 0.9232 0.2522; 0.6741 0.4963 0.5087; 0.8373 0.7531 0.5064; 0.6694 0.6676 0.7538; 0.8354 0.9188 0.7500", "Na": "0.3347 0.0042 0.4974; 0.4999 0.4138 0.7594", "In": "0.3333 0.4970 0.4936; 0.6666 0.6699 0.2504", "O": "0.0001 0.0027 0.1872; 0.1639 0.2506 0.1860; 0.9985 0.1659 0.4396; 0.1543 0.4156 0.4360; 0.0000 0.0012 0.6896; 0.1665 0.2512 0.6910; 0.0000 0.1675 0.9382; 0.1666 0.4184 0.9445; 0.9974 0.5020 0.1901; 0.1643 0.7509 0.1875; 0.9976 0.6637 0.4420; 0.1514 0.9099 0.4320; 0.9999 0.4987 0.6926; 0.1637 0.7508 0.6910; 0.9998 0.6656 0.9399; 0.1641 0.9159 0.9426; 0.3314 0.0013 0.1870; 0.5029 0.2436 0.1900; 0.3313 0.1901 0.4304; 0.5118 0.4162 0.4345; 0.3314 0.9970 0.7084; 0.5005 0.2345 0.6826; 0.3328 0.1681 0.9406; 0.4982 0.4168 0.9704; 0.3320 0.5014 0.2037; 0.4931 0.7534 0.1847; 0.3344 0.6745 0.4389; 0.5180 0.9080 0.4309; 0.3175 0.5079 0.6885; 0.5003 0.7490 0.6965; 0.3311 0.6654 0.9429; 0.5014 0.9173 0.9425; 0.6693 0.9980 0.1873; 0.8342 0.2479 0.1884; 0.6705 0.1638 0.4377; 0.8338 0.4129 0.4390; 0.6687 0.9964 0.6898; 0.8335 0.2489 0.6907; 0.6675 0.1660 0.9383; 0.8346 0.4151 0.9419; 0.6712 0.4958 0.1913; 0.8413 0.7547 0.1882; 0.6683 0.6654 0.4482; 0.8344 0.9149 0.4399; 0.6817 0.5078 0.6911; 0.8355 0.7519 0.6942; 0.6682 0.6673 0.9476; 0.8345 0.9181 0.9397"}}, "run_times": ["one phase's search with PET-MAD, and its r²SCAN+rVV10 relaxations in our DFT code, 6 runs (96 atoms): 105 to 227 s each on 8 vCPUs (AMD EPYC, AMD EPYC 9755, Intel Xeon, Intel Xeon Platinum 8259CL).", "one route's r²SCAN+rVV10 relaxations and elastic bands in our DFT code, with starts and steps from PET-MAD (96 atoms): 737 s on 8 vCPUs (AMD EPYC 9755).", "r²SCAN+rVV10 single points in our DFT code, with a search for lower electronic states and Bader charges (96 atoms): 639 s on 8 vCPUs (AMD EPYC 9755).", "the phases, bands and saddle relaxed again in r²SCAN, in our DFT code, with steps from PET-MAD (96 atoms): 453 s on 8 vCPUs (AMD EPYC 9755).", "r²SCAN single points in our DFT code, with a search for lower electronic states (96 atoms): 167 s on 8 vCPUs (AMD EPYC 9755).", "the phases, bands and saddle relaxed again in PBEsol, in our DFT code, with steps from PET-MAD (96 atoms): 360 s on 8 vCPUs (AMD EPYC 9755).", "PBEsol single points in our DFT code, with a search for lower electronic states (96 atoms): 559 s on 8 vCPUs (AMD EPYC 9755).", "the phases, bands and saddle relaxed again in LDA, in our DFT code, with steps from PET-MAD (96 atoms): 351 s on 8 vCPUs (AMD EPYC 9755).", "LDA single points in our DFT code, with a search for lower electronic states (96 atoms): 361 s on 8 vCPUs (AMD EPYC 9755).", "HSE06 single points in our DFT code, with a search for lower electronic states (96 atoms): 60 s on one H100."]}